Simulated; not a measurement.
{"formula": "MgZnSi2P4", "space_group": "I-4", "property": "dielectric response", "method": {"name": "r²SCAN perturbation theory, at 0 K", "program": "dft", "known_error": "In our tests against measurements, in r²SCAN, electronic permittivities of main-group and closed-shell compounds were typically 4% too high (65 crystals), and static ones under 20 were 4% off (85, mostly measured at room temperature)."}, "notes": ["The indices and the reflectance, at normal incidence, hold well below the gap and above the vibrations, and the polarisability is by Clausius and Mossotti's relation. A single permittivity is a mean over directions, and the single index and the reflectance follow from the mean electronic permittivity. The principal indices are listed lowest first, and the birefringence is their spread.", "Tensors have x along a and y in the plane of a and b, and a Born tensor is that of the atom at its site's listed position, with a row for each direction of the field. An element's sites are numbered in the structure's order.", "The listed frequencies are harmonic, at Γ and transverse, with each degenerate set given once. Stability away from Γ wasn't calculated.", "The static permittivity is for a cell that keeps its shape, so it leaves out any part from a piezoelectric strain.", "The remaining notes are on the crystal's structure and ground state.", "The gap in r²SCAN is typically 20 to 30% too narrow, by our tests."], "caution": "Some of these results are doubtful; see the notes after them.", "structure": {"cell": {"a": 5.525, "c": 10.435}, "sites": [["Mg", "2a", 0, 0, 0], ["Zn", "2c", 0, 0.5, 0.25], ["Si", "2b", 0, 0, 0.5], ["Si", "2d", 0, 0.5, 0.75], ["P", "8g", 0.2201, 0.2413, 0.6289]], "relaxed_in": "r²SCAN", "starting_structure": "a calculated one from the Open Quantum Materials Database"}, "values": {"static_permittivity": 10.7, "electronic_permittivity": 8.62, "ionic_permittivity": 2.11, "refractive_index": 2.94, "principal_refractive_indices": [2.93, 2.93, 2.949], "birefringence": 0.019, "reflectance_below_the_gap": 0.242, "electronic_polarisability_Å3_per_formula_unit": 27.3, "static_permittivity_tensor": [[10.7, 0, 0], [0, 10.7, 0], [0, 0, 10.8]], "electronic_permittivity_tensor": [[8.59, 0, 0], [0, 8.59, 0], [0, 0, 8.7]], "born_charges_e": [{"site": "Mg", "mean": 1.88, "tensor": [[1.93, 0.12, 0], [-0.12, 1.93, 0], [0, 0, 1.79]]}, {"site": "Zn", "mean": 1.78, "tensor": [[2.0, -0.08, 0], [0.08, 2.0, 0], [0, 0, 1.35]]}, {"site": "Si1", "mean": 2.26, "tensor": [[1.96, -0.17, 0], [0.17, 1.96, 0], [0, 0, 2.86]]}, {"site": "Si2", "mean": 2.28, "tensor": [[2.39, 0.41, 0], [-0.41, 2.39, 0], [0, 0, 2.05]]}, {"site": "P", "mean": -2.05, "tensor": [[-1.97, 0.05, 0.06], [0.19, -2.16, -0.24], [0.02, -0.09, -2.01]]}], "infrared_active_frequencies_cm-1": [114, 134, 178, 195, 268, 319, 362, 385, 449, 453, 481, 481], "permittivity_that_each_adds": [0.04, 0.01, 0.0, 0.14, 0.23, 0.15, 0.23, 0.24, 0.02, 0.12, 0.26, 0.66], "other_optical_frequencies_cm-1": [305, 328, 382], "highest_polar_longitudinal_frequency_cm-1": 512}, "ground_state": {"method": "r²SCAN", "program": "dft", "energy_above_hull_meV_per_atom": 16, "magnetic_order": "none"}, "notes_on_the_results": {"notes": ["The k-mesh may be coarse for the vibrations. It wasn't refined further, since a small error in their forces would change the static permittivity by under 4%.", "Of the 2.11 that the ions add to the mean permittivity, 0.66 comes from the vibration at 481 cm⁻¹ (kinetic energy 55% Si and 44% P), 0.26 from that at 481 cm⁻¹ (53% P and 47% Si) and 0.24 from that at 385 cm⁻¹ (45% P, 40% Mg and 16% Si). The lowest vibration that adds 0.1 or more is at 195 cm⁻¹ (42% P, 31% Si, 15% Zn and 12% Mg), and adds 0.14. The polar vibrations' mean frequency, weighted by what each adds and taken over inverse squares, is 355 cm⁻¹. That leaves out those under 195 cm⁻¹, which together add only 0.05.", "The lowest optical vibration's kinetic energy is 41% Zn, 34% P and 18% Mg, and the highest one's 55% Si and 44% P."]}, "run_times": {"this_property": ["r²SCAN DFPT Γ-point phonons, permittivity and Born charges with their ground state (8 atoms, 5×5×5 k-mesh, further k-points of its own for the field's response): 31 s on 16 vCPUs (AMD EPYC)."]}}